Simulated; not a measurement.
{"formula": "ZnIn2Ga", "space_group": "P4/mmm", "property": "orbital make-up of the electronic states", "method": {"name": "r²SCAN, with Löwdin's projections of the states", "program": "our DFT code", "known_error": "In our tests on 61 crystals, our DFT code and VASP agreed within 0.05 eV on a centre and 1 point on a share nine times in ten, but another choice of orbitals often changes a share by 10 to 60% of itself, and typically moves a centre by 0.1 eV, or by 0.3 for an early metal's d and 0.7 for a metal's p."}, "notes": ["Our DFT code projects the states on free atoms' orbitals, made orthogonal by Löwdin's method, and our own script averages over energy, so counts and shares are approximate.", "A shell's centre is the mean energy of the middle 80% of its filled states, over all its element's atoms, and its marks are the means around their 10% and 90% points. Its count includes its share of the bonds, so a formally empty shell has one too.", "In our tests against measurement (in arXiv:1505.05245 and arXiv:2007.11150), r²SCAN put the d states of Zn and Cd 1.6 to 3.2 eV too high.", "Energies are from the Fermi level, and states are counted down to −17 eV. A shell may have gaps between its marks, so its centre is a mean and needn't be a level. Weight in a distant band can pull a mark far out, and the centre too.", "Densities of states are of both spins, and are converged to about 5%, except beside narrow peaks and in dips. Those at the Fermi level are averaged over about 0.1 eV, so beside a steep edge they take in its tail.", "The rest of the states lies in shells that aren't named, such as most elements' outer s, or in no orbital, as between the atoms. Most metals' empty p shells aren't projected on, so their neighbours' counts and shares take in part of that weight.", "These states are calculated without spin–orbit coupling, which would split In 5p."], "caution": "The crystal's structure or ground state is in some doubt; see the notes after the results.", "values": {"filled_shells": {"Zn 3d": {"electrons_per_atom": 10.0, "centre_eV": -7.69, "lower_mark_eV": -7.9, "upper_mark_eV": -7.5}, "In 5s": {"electrons_per_atom": 1.3, "centre_eV": -5.01, "lower_mark_eV": -9.1, "upper_mark_eV": -1.1}, "In 5p": {"electrons_per_atom": 2.1, "centre_eV": -3.93, "lower_mark_eV": -8.3, "upper_mark_eV": -0.7}, "Ga 4s": {"electrons_per_atom": 1.4, "centre_eV": -4.92, "lower_mark_eV": -9.1, "upper_mark_eV": -1.2}, "Ga 4p": {"electrons_per_atom": 1.7, "centre_eV": -3.95, "lower_mark_eV": -8.7, "upper_mark_eV": -0.6}}, "states_at_the_fermi_level_per_eV_per_atom": 0.39, "mean_states_per_eV_per_atom_in_ranges_from_the_fermi_level": {"−1.5 to 0 eV": 0.37, "−0.3 to 0 eV": 0.37, "0 to 0.3 eV": 0.35, "0 to 1.5 eV": 0.4}, "shares_at_the_fermi_level_percent": {"In 5p": 38, "Ga 4p": 19, "In 5s": 18, "Ga 4s": 8, "Zn 3d": 1, "the rest": 17}, "states_at_the_fermi_level_per_eV_per_atom_of_its_element": {"Zn 3d": 0.008, "In 5s": 0.14, "In 5p": 0.29, "Ga 4s": 0.13, "Ga 4p": 0.29}}, "structure": {"cell": {"a": 3.181, "c": 8.349}, "sites": [["Zn", "1a", 0, 0, 0], ["In", "2h", 0.5, 0.5, 0.2387], ["Ga", "1b", 0, 0, 0.5]], "relaxed_in": "r²SCAN", "starting_structure": "a calculated one from the Alexandria database"}, "ground_state": {"method": "r²SCAN", "program": "our DFT code", "energy_above_hull_meV_per_atom": 130, "magnetic_order": "none"}, "notes_on_the_results": {"notes": ["Within 1.5 eV of the Fermi level the density of states, per eV and atom and averaged over about 0.1 eV, is highest (0.45) at +0.75 eV. Within 1.5 eV of the Fermi level it is lowest (0.33) at the lower end of that range.", "The remaining notes are on the crystal's structure and ground state.", "The crystal's relaxation moved far from the starting structure."]}, "run_times": {"this_property": ["Our DFT code, r²SCAN single point with density of states (4 atoms, 605 k-points, 3,528-point k-mesh for the density of states): 40 s on 4 vCPUs (Intel Xeon)."]}}